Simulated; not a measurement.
{"formula": "KAg2VBr6", "space_group": "P1", "property": "refractive index and optical absorption", "method": {"name": "r²SCAN+U+rVV10 by independent particles, moved to HSE06's gap, without excitons, local fields, phonons or spin–orbit coupling", "program": "dft", "known_error": "We have no test on magnets, and in our tests on 54 other crystals with direct gaps over 1.2 eV, it missed the refractive index measured below the gap by 3% on average."}, "notes": ["HSE06 can hold up moments and open a false gap in a compound that is really a metal, as many with one d electron or a mixed valence are.", "The onsets share the error of HSE06's gap. In our tests on 44 magnetic insulators of 3d metals, HSE06 missed the measured gap, mostly an edge of absorption, by 0.7 eV on average, and was usually too wide.", "Coordinates of k are in the reciprocal axes of the conventional cell.", "The remaining notes are on the crystal's structure and ground state.", "In our tests on five chlorides and bromides, the gap in r²SCAN with a U was up to 1.5 eV too narrow.", "r²SCAN+U+rVV10 can choose the wrong magnetic order, or give one to a crystal that really has none.", "With a U, an order of the d orbitals can distort a crystal far more than it really does."], "caution": "Some of these results are doubtful; see the notes after them.", "structure": {"cell": {"a": 7.046, "b": 7.065, "c": 7.632, "alpha": 63.15, "beta": 63.25, "gamma": 60.63}, "sites": [["K", "1a", 0, 0, 0], ["Ag", "1a", 0.1804, 0.1747, 0.4574], ["Ag", "1a", 0.702, 0.7076, 0.8776], ["V", "1a", 0.5126, 0.5185, 0.4465], ["Br", "1a", 0.138, 0.7369, 0.6722], ["Br", "1a", 0.333, 0.5443, 0.2101], ["Br", "1a", 0.4479, 0.136, 0.6712], ["Br", "1a", 0.5465, 0.9034, 0.2094], ["Br", "1a", 0.7399, 0.4439, 0.6738], ["Br", "1a", 0.9003, 0.3426, 0.2096]], "relaxed_in": "r²SCAN+U+rVV10 (U = 1 eV on V)", "starting_structure": "a calculated one from the Alexandria database"}, "values": {"refractive_index_at_long_wavelengths": 2.07, "electronic_permittivity": 4.27, "refractive_index_at_589_nm": 2.07, "refractive_index_at_589_nm_by_polarisation": {"at 52° from c": 1.95, "at 26° from a": 2.08, "at 18° from b": 2.17}, "birefringence_at_long_wavelengths": 0.065, "birefringence_at_589_nm": 0.227, "abbe_number": null, "onset_of_direct_absorption_at_1_per_μm_eV": 1.78, "onset_above_band_gap_eV": 0.09, "onset_of_direct_absorption_at_10_per_μm_eV": 1.88, "direct_absorption_at_589_nm_per_μm": 4.8, "efficiency_of_an_ideal_solar_cell_0.5_μm_thick_by_direct_absorption_percent": 25.0}, "ground_state": {"method": "r²SCAN+U+rVV10", "program": "dft", "energy_above_hull_meV_per_atom": 51, "magnetic_order": "ferromagnetic", "kind_of_order_is_decided_in_this_method": false}, "notes_on_the_results": {"notes": ["Every transition is moved up by 1.13 eV, which makes the least direct gap 1.78 eV, as in HSE06. The band gap in HSE06 is 1.69 eV, and without phonons nothing is absorbed between the two.", "The transition across r²SCAN+U+rVV10's least direct gap, at the zone-boundary point k = (0.5, 0, 0.5), is weak: its Kane energy 2|p|²/m is 0.11 eV, as a mean over polarisations. No transition at that point up to 3.0 eV higher has a mean Kane energy of 1 eV.", "The polarisations' onsets lie close together: their spread, from where one reaches 1 per μm to where all do, is 0.04 eV.", "Up to 9 eV, the mean ε₂, smoothed by 0.1 eV, has 5 peaks, of which the lowest in energy and the most prominent are 1.5 at 1.9 eV, 1.1 at 3.3 eV, 1.9 at 4.5 eV and 3.2 at 6.3 eV.", "Light of 589 nm lies above the direct gap, so the index there is the real part of a complex one, which we haven't tested and which can change fast with the wavelength. The mean index doesn't rise from 656 nm to 486, where it is 2.23 and 2.15, so it has no Abbe number.", "Sunlight (AM1.5G) offers 22.8 mA/cm² above the band gap of 1.69 eV, of which a film 500 nm thick on a mirror, with no reflection at its front, absorbs 19.6 by direct transitions. With only the radiative loss of a perfect absorber with that gap, a film's efficiency would be 25.0%. That is as uncertain as the absorption near the edge.", "The shift exceeds the gap that it corrects, so the strength of the absorption near the edge is uncertain. Where that absorption is strong, the index is uncertain too, even at long wavelengths. In a magnet one shift for all transitions is crude, and those within an ion's own shell, which colour many such crystals, are missing.", "The remaining notes are on the crystal's structure and ground state.", "The crystal's relaxation began in space group R3 with 10 atoms in the primitive cell, and didn't keep that symmetry.", "The magnetic order is undecided, since the lowest states are too close to rank with confidence. The spins lie 7.0 Å or more apart and hardly couple, so they would be paramagnetic at all but the lowest temperatures.", "The gap depends on the order: in r²SCAN+U+rVV10 and on the same k-points, another state, with opposed spins and no net moment, has a gap that is 0.09 eV wider."]}, "run_times": {"this_property": ["HSE06 single point with band energies (10 atoms, 3×3×3 k-mesh, bands at 9 k-points, spin-polarised): 1.9 min on 16 vCPUs (Intel Xeon).", "r²SCAN+U+rVV10 single point with independent-particle optics (10 atoms, 144 k-points, 72-point k-mesh for the optics, 108 bands, k·p interpolation between the k-points, spin-polarised): 1.9 min on 16 vCPUs (Intel Xeon).", "r²SCAN+U+rVV10 single point with independent-particle optics (10 atoms, 144 k-points, 1 k-point for the optics, 21 empty bands, spin-polarised): 2.2 min on 16 vCPUs (Intel Xeon).", "Together these used 94 vCPU-minutes."]}}